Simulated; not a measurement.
{"formula": "HfO2", "space_group": "Pnma", "property": "relaxed structure and formation energy", "method": {"name": "r²SCAN", "program": "dft", "known_error": "On oxides and halides in our tests, it missed measured formation enthalpies by 0.07 eV per atom and volumes by 1% on average. Its competing phases and elements may have used any of our builds. Put on one zero, their energies agreed within 0.13 meV per atom in nine of ten, but about one magnetic run in fifty ended in another state."}, "notes": ["A learned potential took the relaxation's first steps, and DFT finished it. No distortion of lower symmetry was looked for, except any that an order of spins or orbitals brings, so the crystal may be unstable against one.", "The values with spin–orbit coupling rest on a further run, with no atom moved. All the others leave it out.", "The hull is built from a list of measured and predicted phases of these elements, in the same method. Most of those were relaxed by a learned potential and then loosely by DFT, which in a few left the potential's cell as it was.", "In our tests the cohesive energies of 22 transition metals missed by 0.4 eV per atom on average, and a compound carries its elements' errors in proportion.", "A label such as O1 counts that element's sites, in the structure's order.", "The formation energy is relative to hcp Hf and O₂ molecules.", "The gap in r²SCAN is typically 20 to 30% too narrow, by our tests."], "caution": "Some of these results are doubtful; see the notes after them.", "values": {"formation_energy_eV_per_atom": -3.686, "energy_above_hull_meV_per_atom": 116, "cohesive_energy_eV_per_atom": 7.7, "band_gap_eV": 3.97, "gap_is_direct": true, "least_direct_gap_eV": 3.97, "density_g_per_cm3": 11.76, "volume_Å3_per_atom": 9.91, "magnetic_order": "none", "formation_energy_with_spin_orbit_eV_per_atom": -3.68, "band_gap_with_spin_orbit_eV": 3.92, "least_direct_gap_with_spin_orbit_eV": 3.92, "dimensions_of_bonding": 3, "is_polar": false, "nearest_neighbours_Å": {"Hf–O": 2.13}, "neighbours": {"Hf": "9 O (7 at 2.13 to 2.27 and 2 at 2.56 Å) [1 more O at 3.27 Å]", "O1": "4 Hf (3 at 2.13 and 1 at 2.16 Å)", "O2": "5 Hf (1 at 2.15, 2 at 2.27 and 2 at 2.56 Å)"}, "shortest_distances_of_other_pairs_Å": {"Hf–Hf": 3.32}, "lowest_mixture_of_other_formulas": [{"formula": "Hf7O13", "space_group": "P-1", "share_of_atoms": 0.952, "formation_energy_eV_per_atom": -3.582, "structure_is_by_analogy": true}, {"formula": "O2", "space_group": "C2/m", "share_of_atoms": 0.048, "formation_energy_eV_per_atom": -0.028, "structure_is_from": "the Materials Project"}], "energy_above_that_mixture_meV_per_atom": -273}, "measured": ["Measured on HfO2 (monoclinic, P21/c): band gap 5.54 eV (single crystal, optical measurement quoted from earlier work).", "Measured on HfO2 (phase not stated): band gap 6.0 eV.", "Measured on HfO2 (monoclinic, P21/c): band gap 5.7 eV.", "Measured on HfO2 (phase not stated): cohesive energy 7.98 eV per atom (atomization enthalpy at 298 K, from measured heats, thermochemical cycle).", "Measured on HfO2 (monoclinic, P21/c): cohesive energy 7.81 eV per atom (atomization enthalpy at 298 K, thermochemical cycle).", "Measured on HfO2 (phase not stated): density 10.1 g/cm³.", "Measured on HfO2 (phase not stated): density 10.2 g/cm³.", "Measured on HfO2 (phase not stated): density 10.108 g/cm³ (X-ray diffraction).", "Measured on HfO2 (monoclinic, P21/c): formation enthalpy -1144.7 kJ/mol (298 K).", "Measured on HfO2 (phase not stated): formation enthalpy -271.1 kcal/mol (298 K).", "Measured on HfO2 (monoclinic, P21/c): smallest direct gap 5.61 eV (powder, 300 K, diffuse reflectance).", "Measured on HfO2 (P21/c): volume 11.53 Å³/atom (diffraction)."], "structure": {"cell": {"a": 5.541, "b": 3.317, "c": 6.468}, "sites": [["Hf", "4c", 0.2479, 0.25, 0.109], ["O", "4c", 0.3602, 0.25, 0.4244], ["O", "4c", 0.4775, 0.25, 0.8404]], "relaxed_in": "r²SCAN", "before_relaxation": {"source": "a calculated one from the Materials Project", "space_group": "Pnma", "cell": {"a": 5.556, "b": 3.334, "c": 6.505}, "sites": [["Hf", "4c", 0.2487, 0.25, 0.1079], ["O", "4c", 0.3605, 0.25, 0.4234], ["O", "4c", 0.4792, 0.25, 0.8415]]}}, "notes_on_the_results": {"notes": ["Through its 9 O, Hf shares faces with 4 Hf, edges with 8 Hf, and corners with 4 Hf.", "The crystal lies 116 meV per atom above another structure of this formula, a measured one (COD 1528988) in space group P2_1/c. That structure has a formation energy of −3.802 eV per atom and 11.6 Å³ per atom, and is listed with 12 atoms in its primitive cell. On its own mesh of k-points, that structure's gap is 4.6 eV in r²SCAN.", "No moments survive from a start with parallel spins.", "The band gap is direct, at Γ."]}, "run_times": {"relaxation_and_ground_state": ["r²SCAN single point, 3 runs (12 atoms): from 6 s (54 k-points) to 13 s (320 k-points) on 4 vCPUs (AMD EPYC), summing to 30 s.", "r²SCAN relaxation (12 atoms, 72 k-points, 6 steps): 9 s on 4 vCPUs (AMD EPYC).", "r²SCAN single point with band energies, 2 runs (12 atoms, 72 k-points): 6 s (bands at 4 k-points) and 14 s (bands at 120 k-points) on 4 vCPUs (AMD EPYC).", "r²SCAN+SOC single point with band energies (12 atoms, 54 k-points, bands at 13 k-points): 20 s on 4 vCPUs (AMD EPYC).", "Together these used 5.3 vCPU-minutes."]}}